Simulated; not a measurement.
{"formula": "Ta4CoCu", "space_group": "P4/mcc", "property": "orbital make-up of the electronic states", "method": {"name": "r²SCAN, with Löwdin's projections of the states", "program": "our DFT code", "known_error": "In our tests on 61 crystals, our DFT code and VASP agreed within 0.05 eV on a centre and 1 point on a share nine times in ten, but another choice of orbitals often changes a share by 10 to 60% of itself, and typically moves a centre by 0.1 eV, or by 0.3 for an early metal's d and 0.7 for a metal's p."}, "notes": ["Our DFT code projects the states on free atoms' orbitals, made orthogonal by Löwdin's method, and our own script averages over energy, so counts and shares are approximate.", "A shell's centre is the mean energy of the middle 80% of its filled states, over all its element's atoms, and its marks are the means around their 10% and 90% points. Its count includes its share of the bonds, so a formally empty shell has one too.", "Energies are from the Fermi level, and states are counted down to −12 eV, or −17 for Ta 5d. A shell may have gaps between its marks, so its centre is a mean and needn't be a level. Weight in a distant band can pull a mark far out, and the centre too.", "Densities of states are of both spins, and are converged to about 5%, except beside narrow peaks and in dips. Those at the Fermi level are averaged over about 0.1 eV, so beside a steep edge they take in its tail.", "The rest of the states lies in shells that aren't named, such as most elements' outer s, or in no orbital, as between the atoms. Most metals' empty p shells aren't projected on, so their neighbours' counts and shares take in part of that weight.", "These states are calculated without spin–orbit coupling, which would split Ta 5d.", "The remaining notes are on the crystal's structure and ground state.", "r²SCAN puts the magnetic metals Cr, Fe and Co too low in energy beside many of their compounds, so one that has been made can seem unstable, most of all where that element is among its competing phases."], "values": {"filled_shells": {"Ta 5d": {"electrons_per_atom": 4.1, "centre_eV": -2.13, "lower_mark_eV": -4.7, "upper_mark_eV": -0.4}, "Co 3d": {"electrons_per_atom": 7.8, "centre_eV": -2.3, "lower_mark_eV": -3.8, "upper_mark_eV": -0.7}, "Cu 3d": {"electrons_per_atom": 9.5, "centre_eV": -3.95, "lower_mark_eV": -4.9, "upper_mark_eV": -2.7}}, "states_at_the_fermi_level_per_eV_per_atom": 1.0, "mean_states_per_eV_per_atom_in_ranges_from_the_fermi_level": {"−1.5 to 0 eV": 1.15, "−0.3 to 0 eV": 1.01, "0 to 0.3 eV": 0.84, "0 to 1.5 eV": 0.73}, "shares_at_the_fermi_level_percent": {"Ta 5d": 68, "Co 3d": 13, "Cu 3d": 4, "the rest": 16}, "states_at_the_fermi_level_per_eV_per_atom_of_its_element": {"Ta 5d": 1.01, "Co 3d": 0.75, "Cu 3d": 0.22}}, "structure": {"cell": {"a": 6.188, "c": 4.907}, "sites": [["Ta", "8m", 0.1515, 0.3338, 0], ["Co", "2a", 0, 0, 0.25], ["Cu", "2c", 0.5, 0.5, 0.25]], "relaxed_in": "r²SCAN", "starting_structure": "a calculated one from the Alexandria database"}, "ground_state": {"method": "r²SCAN", "program": "our DFT code", "energy_above_hull_meV_per_atom": 17, "magnetic_order": "none"}, "notes_on_the_results": {"notes": ["Within 1.5 eV of the Fermi level the density of states, per eV and atom and averaged over about 0.1 eV, is highest (1.49) at −1.40 eV. It stays above half of that from −2.88 to +0.28 eV, which reaches beyond those 1.5 eV. Within 1.5 eV of the Fermi level it is lowest (0.54) at +1.15 eV."]}, "run_times": {"this_property": ["Our DFT code, r²SCAN single point with density of states (12 atoms, 252 k-points, 1,694-point k-mesh for the density of states): 24 s on 16 vCPUs (AMD EPYC)."]}}